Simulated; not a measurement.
{"formula": "TaGe", "space_group": "Immm", "property": "electric field gradients and quadrupole couplings", "method": {"name": "r²SCAN", "program": "dft", "known_error": "In our tests on 74 crystals, 83 quadrupole couplings of various elements lay typically 10% from the measured ones, and within 25% four times in five, though small ones can be far off."}, "notes": ["The gradients are for atoms at rest. Vzz is the tensor's principal value of largest size. A coupling is the size of eQVzz/h, for the isotope's tabulated quadrupole moment Q (Stone, IAEA, INDC(NDS)-0833, 2021).", "Spin–orbit coupling is left out, which can move the gradients at and beside Ta. In our tests it moved some heavy elements' by next to nothing, and Bi's in Bi₂Se₃ by over half."], "caution": "Some of these results are doubtful; see the notes after them.", "structure": {"cell": {"a": 3.421, "b": 5.156, "c": 7.874}, "sites": [["Ta", "4i", 0, 0, 0.3043], ["Ge", "4g", 0, 0.2377, 0]], "relaxed_in": "r²SCAN", "starting_structure": "a calculated one from the Alexandria database"}, "values": {"sites": {"Ta": {"Vzz_1e21_V_per_m2": -12.3, "asymmetry": 0.65, "isotope": "181Ta", "quadrupole_coupling_size_MHz": 940, "highest_NQR_line_MHz": 192}, "Ge": {"Vzz_1e21_V_per_m2": 8.36, "asymmetry": 0.96, "Vzz_axis": "along b (towards a neighbouring Ge)", "isotope": "73Ge", "quadrupole_coupling_size_MHz": 39.6, "highest_NQR_line_MHz": 6.08}}}, "ground_state": {"method": "r²SCAN", "program": "dft", "energy_above_hull_meV_per_atom": 89, "magnetic_order": "none"}, "notes_on_the_results": {"notes": ["By Löwdin's projections, Ge's p orbital along the axis of Vzz holds 0.85 electrons, and the two across it 1.06 each on average. These counts move charge from anions to cations, so they compare only between sites with like neighbours, and to about 0.03 electron. In our tests such counts followed large changes of a gradient, but not always those of about 10%.", "At Ta, a coarser mesh of k-points may change the gradient by up to a quarter, or by 0.04 × 10²¹ V/m² where it is small.", "Where the asymmetry is near 1, Vzz's sign and axis say little.", "The remaining notes are on the crystal's structure and ground state.", "Another structure of this formula, one from Alexandria in space group P2_13, lies 71 meV per atom below the crystal."]}, "run_times": {"this_property": ["r²SCAN single point with electric field gradients, 2 runs (4 atoms): 11 s (6,144 k-points) and 21 s (15,552 k-points) on 16 vCPUs (AMD EPYC).", "r²SCAN single point (4 atoms, 3,200 k-points): 25 s on 4 vCPUs (AMD EPYC).", "Together these used 10 vCPU-minutes."]}}